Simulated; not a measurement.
{"formula": "CaH3SBr3", "space_group": "Cm", "property": "band gap", "method": {"name": "HSE06, without phonons or spin–orbit coupling, but for the values that name the coupling", "program": "dft", "known_error": "In our tests on crystals other than halides to which it gave 4 to 6 eV, HSE06 missed 14 measured band gaps by 0.4 eV on average, nearly always too narrow, and 28 edges of absorption by as much, either way."}, "notes": ["The change that spin–orbit coupling makes to the gap is from HSE06 made self-consistent with it.", "Coordinates of k are in the reciprocal axes of the conventional cell."], "values": {"band_gap_eV": 5.6, "gap_type": "indirect, but nearly direct", "valence_top_at": "Γ", "conduction_bottom_at": "zone-boundary point k = (1, 0, 0)", "least_direct_gap_eV": 5.62, "least_direct_gap_at": "zone-boundary point k = (1, 0, 0)", "band_gap_with_spin_orbit_eV": 5.44, "gap_type_with_spin_orbit": "indirect", "least_direct_gap_with_spin_orbit_eV": 5.52}, "structure": {"cell": {"a": 14.414, "b": 4.317, "c": 11.045, "beta": 90.14}, "sites": [["Ca", "2a", 0, 0, 0], ["Ca", "2a", 0.001, 0, 0.4956], ["H", "2a", 0.2739, 0, 0.6124], ["H", "2a", 0.6861, 0, 0.1343], ["H", "4b", 0.2927, 0.2765, 0.2071], ["H", "4b", 0.308, 0.2234, 0.7605], ["S", "2a", 0.2431, 0, 0.7313], ["S", "2a", 0.7325, 0, 0.2461], ["Br", "2a", 0.0557, 0, 0.2464], ["Br", "2a", 0.3663, 0, 0.0371], ["Br", "2a", 0.3677, 0, 0.448], ["Br", "2a", 0.6263, 0, 0.5513], ["Br", "2a", 0.6297, 0, 0.9536], ["Br", "2a", 0.9429, 0, 0.7499]], "relaxed_in": "r²SCAN+rVV10", "starting_structure": "a calculated one from the Alexandria database"}, "ground_state": {"method": "r²SCAN+rVV10", "program": "dft", "energy_above_hull_meV_per_atom": 10, "band_gap_eV": 4.78, "magnetic_order": "none"}, "run_times": {"this_property": ["HSE06 single point with band energies, 2 runs (16 atoms, bands at 6 k-points): 26 s (15 k-points) and 29 s (25 k-points) on 16 vCPUs (Intel Xeon).", "r²SCAN+SOC single point with band energies (16 atoms, 24 k-points, with a search for the band edges over many further k-points): 18 s on 16 vCPUs (Intel Xeon).", "HSE06+SOC single point with band energies (16 atoms, 15 k-points, bands at 2 k-points): 1.8 min on 16 vCPUs (Intel Xeon).", "r²SCAN single point (16 atoms, 24 k-points): 19 s on 4 vCPUs (Intel Xeon).", "r²SCAN single point (16 atoms, 108 k-points): 6 s on 16 vCPUs (Intel Xeon).", "r²SCAN single point with band energies (16 atoms, 24 k-points, bands at 63 k-points): 13 s on 16 vCPUs (Intel Xeon).", "r²SCAN single point with band energies (16 atoms, 24 k-points, bands at 17 k-points): 15 s on 4 vCPUs (Intel Xeon).", "Together these used 55 vCPU-minutes."]}}